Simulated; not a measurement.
{"material": "R32 Ni₃Se₂(10-11) on R-3c InF₃(11-20)", "family": "metals on semiconductors and insulators", "design": {"substrate": "InF3", "film": "Ni3Se2", "fit": 1}, "method": "One abrupt interface between two stoichiometric slabs in vacuum, at 0 K, with the film strained to the substrate. Indices are on the axes of each space group's standard setting. Each crystal was relaxed beforehand in r²SCAN+rVV10 in VASP. The learned potential PET-MAD ranked its faces and endings, and with D3 chose the arrangement, and but for magnetic metals and some other magnets set the film's thinning and inner displacements and each slab's far face, which DFT holds as they are. r²SCAN+rVV10 in our DFT code (PAW, 480 eV, dipole correction) relaxed up to 6 Å on each side of the interface, and the same atoms of each slab alone, for up to three pairs of endings. The values are those of the pair with the highest work of separation less the cost of its two cuts, which is the potential's less what the bare slabs gain in DFT. Band edges are those of the unstrained bulk crystals in HSE06, plus any spin–orbit shift from r²SCAN in VASP, lined up by the atoms' potentials in each slab's middle, and followed to the interface along any field there.", "check_against_measurements": {"summary": "The barriers were compared with published measurements on 249 pairs, whatever face was measured and with a pair's two barriers related by its measured gap, and were 0.45 eV off for electrons and 0.53 for holes (root mean square), with the largest misses on wide gaps. Their differences between two substrates under one metal beat predicting none, though for electrons only narrowly without the gaps of over 5 eV, but those between two metals on one substrate didn't: they were 0.44 eV off against 0.38, though 70% of those measured at 0.2 eV or more had the right sign. The works were compared with those of 62 pairs, mostly from liquid drops on ceramics or glass and then raised by 28% (the median by which the solid metals' calculated surface energies exceed their liquids' measured surface tensions), and were 0.76 J/m² too high on average, most of all on nitrides, SiC and diamond, and their differences were worse than predicting none (1.04 against 0.54 J/m²). The dipole is unchecked. Where two metals' barriers were calculated to differ by 0.65 eV or more, the measured difference was typically a third of that, so a ranking of metals is the calculation's, and may not hold in real contacts. The 25 electron barriers that were calculated at 0.6 eV or less, with 1.5 eV or more for holes, were 0.5 eV too low on average. About a fifth of the library was added after this comparison: most of its magnets, ordered alloys and semimetals, every crystal of over 24 atoms, and those with Pr, Nd or a noble gas. Eleven electron barriers with those metals, seven of them Cr's, were then 0.77 eV off, or 0.43 without Cr on BN, which was 2.2 eV too low. Three more were stopped unfinished.", "properties": {"electron barrier": {"bar": "missed, with an error in a change of substrate of 0.63 eV, against a bar of 0.40 and 1.31 for predicting no change", "least_change_taken_as_resolved": "0.65 eV"}, "hole barrier": {"bar": "missed, with an error in a change of substrate of 0.80 eV, against a bar of 0.40 and 1.71 for predicting no change", "least_change_taken_as_resolved": "0.8 eV"}}, "failed": {"a barrier's change between two metals on one substrate": "an error of 0.44 eV, against a bar of 0.40 and 0.38 for predicting no change", "work of separation": "an error in a change of 1.04 J/m², against a bar of 0.45 and 0.54 for predicting no change"}}, "known_limit": "Against measurements of liquid metals on crystals with a gap, this method's works of separation did worse than predicting no change. They are those of ideal, clean faces, and can be many times the measured ones, above all on diamond, SiC and nitrides. Our DFT code often warns that a k-mesh, which is shifted off Γ, lacks the crystal's symmetry. For 107 bulk crystals with that warning, the HSE06 gaps were within 0.1 eV of VASP's. Its effect on the slabs is untested.", "warnings": ["Nothing tests how far the two crystals would react in time, or whether this interface could be grown. Other faces, endings or oxygen contents can give very different values."], "caution": "Some of these results are doubtful; see the notes after them.", "substrate": {"formula": "InF3", "space_group": "R-3c", "lattice_lengths_A": [5.083, 5.083, 14.821], "face": "(11-20)", "cells_in_the_ending": 1, "outer_planes_before_relaxing": "F₂, F at 0.9 Å, In₂ at 1.7 Å, F₃ at 2.5 Å (the cut goes through a plane of F₃, and leaves it partly filled, with F₂)", "on_the_relaxed_bare_face": "each element's outermost atom lies at a depth of 0.0 Å for F and 1.8 Å for In", "hse06_gap_eV": 6.44, "r2scan_rvv10_gap_without_spin_orbit_coupling_eV": 5.04, "spin_orbit_coupling_included": true, "bare_ionisation_energy_eV": 12.06, "bare_electron_affinity_eV": 5.62}, "film": {"formula": "Ni3Se2", "space_group": "R32", "lattice_lengths_A": [5.96, 5.96, 7.173], "face": "(10-11)", "cells_in_the_ending": 1, "outer_planes_before_relaxing": "NiSe, Ni at 1.1 Å, NiSe at 2.1 Å", "on_the_relaxed_bare_face": "each element's outermost atom lies at a depth of 0.0 Å for Se and 0.3 Å for Ni", "note": "The lattice lengths are the unstrained crystal's, and the bare levels the strained film's.", "bare_work_function_eV": 4.64}, "fit": "5 cells of Ni₃Se₂(10-11) on 2 of InF₃(11-20), with [10-1-2] along [1-10-1], in 87.0 Å² and 203 atoms; the film is strained by +2.0% and −2.8% in the plane and +0.6% along its normal", "values": {"electron_barrier_eV": 0.45, "hole_barrier_eV": 5.99, "work_of_separation_J_per_m2": 0.63, "shortest_distance_across_A": 1.96, "interface_dipole_eV": -1.43}, "standard_errors": {"electron_barrier_eV": 0.2, "hole_barrier_eV": 0.2, "interface_dipole_eV": 0.2}, "definitions": {"electron_barrier_eV": "The substrate's conduction edge less the Fermi level.", "hole_barrier_eV": "The Fermi level less the substrate's valence edge.", "work_of_separation_J_per_m2": "The energy to part the interface into two relaxed slabs, with the film still strained.", "shortest_distance_across_A": "The shortest distance between an atom of the substrate and one of the film.", "interface_dipole_eV": "How far joining raises the film's levels against the substrate's, from where a common vacuum level puts them.", "standard_errors": "Rough allowances for tied endings, a field in a slab, charge in r²SCAN's bands or a semimetal's gap on the k-mesh. They aren't statistical, and leave out the method's own error."}, "search": ["the learned potential PET-MAD, with D3's dispersion, relaxed 32 placings, and has a work of separation of 0.84 J/m² for this one", "InF₃ ends, before relaxing and in one cell of its face, in F₂, F at 0.9 Å, In₂ at 1.7 Å, F₃ at 2.5 Å (the cut goes through a plane of F₃, and leaves it partly filled, with F₂)", "Ni₃Se₂ ends, before relaxing and in one cell of its face, in NiSe, Ni at 1.1 Å, NiSe at 2.1 Å", "Ni₃Se₂ is chiral, and the search may have laid it in either hand"], "other_endings": [], "bonding": "shortest distance across 1.96 Å (Ni–F, the film's atom first); contacts within 1.17 times their covalent radii and 0.7 Å of both atoms' shortest: Ni–F 4.6 per nm² at 1.96–2.06 Å, Se–In 2.3 per nm² at 2.75–2.76 Å", "structure": {"cell_A": [[5.746, 0.0, 0.0], [2.501, 15.138, 0.0], [0.0, 0.0, 48.0]], "symbols": "F F F In In F F F F F F In In F F F F F F In In F F F F F F In In F F F F F F In In F F F F F F In In F F F F F F In In F F F F F F In In F F F F F F In In F F F F F F In In F F F F F F In In F F F F F F In In F F F F F F In In F F F F F F In In F F F F F F In In F F F F F F In In F F F Se Ni Ni Ni Se Se Ni Ni Ni Se Se Ni Ni Ni Se Se Ni Ni Ni Se Se Ni Ni Ni Se Se Ni Ni Ni Se Se Ni Ni Ni Se Se Ni Ni Ni Se Se Ni Ni Ni Se Se Ni Ni Ni Se Se Ni Ni Ni Se Se Ni Ni Ni Se Se Ni Ni Ni Se Se Ni Ni Ni Se Se Ni Ni Ni Se", "substrate_atoms": 128, "positions_from_the_learned_potential_A": [[3.53, 0.51, 7.33], [2.77, 3.13, 7.44], [3.81, 5.66, 8.5], [4.29, 7.57, 9.12], [3.33, 3.78, 9.17], [3.22, 1.87, 10.03], [1.59, 4.41, 10.1], [6.03, 6.96, 10.06], [3.03, 7.1, 10.71], [4.58, 4.27, 10.75], [0.32, 1.9, 10.95], [6.33, 3.79, 11.78], [1.29, 7.58, 11.75], [6.68, 5.69, 12.54], [3.98, 0.56, 12.65], [2.4, 3.23, 12.64], [5.27, 3.18, 13.43], [1.12, 0.6, 13.41], [3.81, 5.68, 13.52], [4.12, 7.57, 14.33], [3.5, 3.78, 14.33], [3.19, 1.89, 15.13], [1.71, 4.38, 15.19], [5.92, 6.97, 15.19], [3.04, 6.97, 16.0], [4.58, 4.38, 16.0], [0.31, 1.89, 16.06], [0.63, 3.78, 16.87], [1.25, 7.57, 16.87], [0.94, 5.68, 17.67], [3.95, 0.6, 17.74], [2.42, 3.18, 17.74], [5.29, 3.18, 18.54], [1.08, 0.6, 18.54], [3.81, 5.68, 18.6], [4.12, 7.57, 19.41], [3.5, 3.78, 19.41], [3.19, 1.89, 20.21], [1.71, 4.38, 20.28], [5.92, 6.97, 20.28], [3.04, 6.97, 21.08], [4.58, 4.38, 21.08], [0.31, 1.89, 21.14], [0.63, 3.78, 21.95], [1.25, 7.57, 21.95], [6.64, 5.69, 22.79], [4.01, 0.54, 23.03], [2.4, 3.16, 22.84], [5.36, 3.15, 23.66], [1.05, 0.55, 23.69], [3.82, 5.64, 23.58], [4.19, 7.54, 24.28], [3.55, 3.74, 24.42], [3.01, 1.95, 25.35], [1.84, 4.43, 25.44], [5.98, 6.94, 25.21], [3.37, 6.85, 26.06], [4.64, 4.44, 26.04], [5.68, 1.92, 26.17], [0.62, 3.72, 26.94], [5.75, 0.16, 27.28], [1.0, 5.68, 27.65], [5.24, 3.81, 28.65], [1.81, 2.33, 28.01], [4.78, 8.08, 7.33], [4.02, 10.7, 7.44], [5.06, 13.23, 8.5], [5.54, 15.14, 9.12], [4.58, 11.35, 9.17], [4.47, 9.44, 10.03], [2.84, 11.98, 10.1], [7.28, 14.53, 10.06], [4.29, 14.67, 10.71], [5.83, 11.83, 10.75], [1.57, 9.47, 10.95], [7.58, 11.36, 11.78], [0.04, 0.01, 11.75], [7.93, 13.26, 12.54], [5.23, 8.13, 12.65], [3.65, 10.8, 12.64], [6.52, 10.75, 13.43], [2.37, 8.17, 13.41], [5.06, 13.25, 13.52], [5.37, 15.14, 14.33], [4.75, 11.35, 14.33], [4.44, 9.46, 15.13], [2.96, 11.95, 15.19], [7.17, 14.54, 15.19], [4.29, 14.54, 16.0], [5.83, 11.95, 16.0], [1.56, 9.46, 16.06], [1.88, 11.35, 16.87], [2.5, 15.14, 16.87], [2.19, 13.25, 17.67], [5.2, 8.17, 17.74], [3.67, 10.75, 17.74], [6.54, 10.75, 18.54], [2.33, 8.17, 18.54], [5.06, 13.25, 18.6], [5.37, 15.14, 19.41], [4.75, 11.35, 19.41], [4.44, 9.46, 20.21], [2.96, 11.95, 20.28], [7.17, 14.54, 20.28], [4.29, 14.54, 21.08], [5.83, 11.95, 21.08], [1.56, 9.46, 21.14], [1.88, 11.35, 21.95], [2.5, 15.14, 21.95], [7.9, 13.24, 22.79], [5.21, 8.3, 22.72], [3.5, 10.74, 23.11], [6.45, 10.82, 23.64], [2.27, 8.09, 23.73], [4.85, 13.24, 23.99], [2.82, 0.01, 24.61], [4.71, 11.29, 24.68], [4.49, 9.32, 25.34], [3.17, 11.65, 26.12], [6.96, 14.63, 25.82], [4.26, 14.7, 26.44], [5.97, 12.06, 26.15], [7.18, 9.41, 26.43], [7.34, 11.27, 27.44], [1.53, 7.39, 26.67], [7.84, 13.28, 28.14], [5.54, 10.63, 28.4], [2.47, 7.81, 28.43], [5.33, 4.31, 40.67], [3.21, 5.19, 40.37], [0.98, 5.85, 39.52], [1.87, 1.96, 38.41], [2.4, 4.27, 38.4], [5.44, 4.25, 36.36], [3.2, 5.01, 36.33], [1.02, 5.81, 35.28], [1.84, 1.98, 34.23], [2.43, 4.25, 34.21], [5.42, 4.19, 32.18], [3.21, 5.02, 32.15], [1.03, 5.82, 31.13], [4.64, 5.01, 30.09], [2.46, 4.32, 30.08], [2.39, 7.34, 40.67], [6.01, 8.22, 40.37], [3.78, 8.87, 39.52], [4.67, 4.99, 38.41], [5.2, 7.3, 38.4], [2.49, 7.28, 36.36], [6.0, 8.04, 36.33], [3.82, 8.84, 35.28], [4.64, 5.0, 34.24], [5.23, 7.27, 34.22], [2.49, 7.3, 32.21], [6.0, 8.03, 32.14], [3.86, 8.83, 31.08], [1.67, 8.1, 30.14], [5.25, 7.26, 30.04], [2.24, 13.39, 40.67], [5.86, 14.27, 40.37], [3.63, 14.93, 39.52], [4.52, 11.05, 38.41], [5.05, 13.35, 38.4], [2.34, 13.33, 36.36], [5.85, 14.09, 36.33], [3.67, 14.89, 35.28], [4.5, 11.07, 34.24], [5.08, 13.34, 34.21], [2.34, 13.35, 32.19], [5.81, 14.07, 32.11], [3.67, 14.89, 30.99], [7.27, 13.98, 30.08], [5.09, 13.32, 30.01], [5.18, 10.36, 40.67], [3.06, 11.24, 40.37], [6.58, 11.9, 39.52], [1.72, 8.02, 38.41], [2.25, 10.33, 38.4], [5.29, 10.3, 36.36], [3.05, 11.07, 36.33], [6.62, 11.87, 35.28], [1.69, 8.06, 34.25], [2.29, 10.33, 34.2], [5.31, 10.29, 32.21], [3.11, 11.09, 32.1], [6.65, 11.85, 31.12], [4.57, 11.06, 30.05], [2.36, 10.37, 29.97], [2.54, 1.28, 40.67], [0.41, 2.16, 40.37], [3.93, 2.82, 39.52], [7.32, 14.07, 38.41], [5.35, 1.24, 38.4], [2.64, 1.22, 36.36], [0.4, 1.98, 36.33], [3.97, 2.78, 35.28], [7.28, 14.11, 34.23], [5.37, 1.23, 34.2], [2.58, 1.23, 32.1], [0.37, 1.97, 32.11], [3.93, 2.75, 31.02], [1.69, 2.11, 30.0], [5.33, 1.06, 29.79]], "relaxed_positions_A": [[3.53, 0.51, 7.33], [2.77, 3.13, 7.44], [3.81, 5.66, 8.5], [4.29, 7.57, 9.12], [3.33, 3.78, 9.17], [3.22, 1.87, 10.03], [1.59, 4.41, 10.1], [6.03, 6.96, 10.06], [3.03, 7.1, 10.71], [4.58, 4.27, 10.75], [0.32, 1.9, 10.95], [6.33, 3.79, 11.78], [1.29, 7.58, 11.75], [6.68, 5.69, 12.54], [3.98, 0.56, 12.65], [2.4, 3.23, 12.64], [5.27, 3.18, 13.43], [1.12, 0.6, 13.41], [3.81, 5.68, 13.52], [4.12, 7.57, 14.33], [3.5, 3.78, 14.33], [3.19, 1.89, 15.13], [1.71, 4.38, 15.19], [5.92, 6.97, 15.19], [3.04, 6.97, 16.0], [4.58, 4.38, 16.0], [0.31, 1.89, 16.06], [0.63, 3.78, 16.87], [1.25, 7.57, 16.87], [0.94, 5.68, 17.67], [3.95, 0.6, 17.74], [2.42, 3.18, 17.74], [5.29, 3.18, 18.54], [1.08, 0.6, 18.54], [3.81, 5.68, 18.6], [4.12, 7.57, 19.41], [3.5, 3.78, 19.41], [3.19, 1.89, 20.21], [1.71, 4.38, 20.28], [5.92, 6.97, 20.28], [3.04, 6.97, 21.08], [4.58, 4.38, 21.08], [0.31, 1.89, 21.14], [0.63, 3.78, 21.95], [1.25, 7.57, 21.95], [6.64, 5.69, 22.75], [3.99, 0.51, 22.95], [2.42, 3.21, 22.8], [5.3, 3.13, 23.58], [1.11, 0.55, 23.62], [3.82, 5.63, 23.55], [4.2, 7.51, 24.31], [3.53, 3.75, 24.46], [3.02, 1.92, 25.29], [1.8, 4.37, 25.42], [6.01, 6.99, 25.19], [3.25, 6.83, 26.0], [4.67, 4.47, 26.0], [5.69, 1.94, 26.09], [0.62, 3.69, 26.98], [5.78, 0.2, 27.29], [0.95, 5.67, 27.61], [5.18, 3.81, 28.63], [1.8, 2.27, 27.98], [4.78, 8.08, 7.33], [4.02, 10.7, 7.44], [5.06, 13.23, 8.5], [5.54, 15.14, 9.12], [4.58, 11.35, 9.17], [4.47, 9.44, 10.03], [2.84, 11.98, 10.1], [7.28, 14.53, 10.06], [4.29, 14.67, 10.71], [5.83, 11.83, 10.75], [1.57, 9.47, 10.95], [7.58, 11.36, 11.78], [0.04, 0.01, 11.75], [7.93, 13.26, 12.54], [5.23, 8.13, 12.65], [3.65, 10.8, 12.64], [6.52, 10.75, 13.43], [2.37, 8.17, 13.41], [5.06, 13.25, 13.52], [5.37, 15.14, 14.33], [4.75, 11.35, 14.33], [4.44, 9.46, 15.13], [2.96, 11.95, 15.19], [7.17, 14.54, 15.19], [4.29, 14.54, 16.0], [5.83, 11.95, 16.0], [1.56, 9.46, 16.06], [1.88, 11.35, 16.87], [2.5, 15.14, 16.87], [2.19, 13.25, 17.67], [5.2, 8.17, 17.74], [3.67, 10.75, 17.74], [6.54, 10.75, 18.54], [2.33, 8.17, 18.54], [5.06, 13.25, 18.6], [5.37, 15.14, 19.41], [4.75, 11.35, 19.41], [4.44, 9.46, 20.21], [2.96, 11.95, 20.28], [7.17, 14.54, 20.28], [4.29, 14.54, 21.08], [5.83, 11.95, 21.08], [1.56, 9.46, 21.14], [1.88, 11.35, 21.95], [2.5, 15.14, 21.95], [7.9, 13.25, 22.74], [5.19, 8.23, 22.68], [3.54, 10.78, 23.05], [6.41, 10.8, 23.58], [2.32, 8.13, 23.64], [4.87, 13.22, 23.9], [2.85, -0.04, 24.62], [4.7, 11.31, 24.7], [4.49, 9.32, 25.29], [3.14, 11.65, 26.06], [7.05, 14.64, 25.72], [4.26, 14.67, 26.35], [6.03, 12.07, 26.09], [7.17, 9.44, 26.43], [7.34, 11.3, 27.5], [1.47, 7.44, 26.78], [7.82, 13.31, 28.13], [5.47, 10.68, 28.33], [2.56, 7.75, 28.45], [5.31, 4.33, 40.67], [3.18, 5.21, 40.36], [0.95, 5.86, 39.51], [1.85, 1.98, 38.41], [2.38, 4.29, 38.4], [5.41, 4.27, 36.36], [3.18, 5.03, 36.33], [1.0, 5.83, 35.28], [1.82, 1.99, 34.23], [2.41, 4.26, 34.22], [5.42, 4.21, 32.19], [3.2, 5.02, 32.16], [1.03, 5.83, 31.13], [4.65, 5.01, 30.14], [2.46, 4.33, 30.06], [2.36, 7.35, 40.67], [5.98, 8.23, 40.36], [3.75, 8.89, 39.51], [4.65, 5.01, 38.41], [5.17, 7.31, 38.4], [2.47, 7.29, 36.36], [5.97, 8.06, 36.33], [3.8, 8.86, 35.28], [4.63, 5.02, 34.24], [5.21, 7.3, 34.21], [2.51, 7.3, 32.22], [6.02, 8.03, 32.14], [3.88, 8.83, 31.09], [1.71, 8.08, 30.18], [5.27, 7.27, 30.0], [2.21, 13.41, 40.67], [5.83, 14.29, 40.36], [3.6, 14.95, 39.51], [4.5, 11.06, 38.41], [5.03, 13.37, 38.4], [2.32, 13.35, 36.36], [5.83, 14.11, 36.33], [3.65, 14.91, 35.28], [4.48, 11.08, 34.24], [5.06, 13.36, 34.21], [2.35, 13.34, 32.19], [5.82, 14.07, 32.12], [3.67, 14.9, 31.03], [7.27, 14.01, 30.11], [5.09, 13.34, 29.99], [5.16, 10.38, 40.67], [3.04, 11.26, 40.36], [6.55, 11.92, 39.51], [1.7, 8.04, 38.41], [2.23, 10.34, 38.4], [5.27, 10.32, 36.36], [3.03, 11.08, 36.33], [6.6, 11.88, 35.28], [1.67, 8.06, 34.25], [2.27, 10.34, 34.2], [5.32, 10.3, 32.2], [3.11, 11.09, 32.12], [6.66, 11.86, 31.11], [4.56, 11.06, 30.07], [2.35, 10.35, 29.96], [2.51, 1.3, 40.67], [0.39, 2.18, 40.36], [3.9, 2.84, 39.51], [7.3, 14.09, 38.41], [5.32, 1.26, 38.4], [2.62, 1.24, 36.36], [0.38, 2.0, 36.33], [3.95, 2.8, 35.28], [7.26, 14.11, 34.23], [5.35, 1.25, 34.2], [2.6, 1.24, 32.12], [0.38, 1.98, 32.09], [3.94, 2.76, 31.05], [1.7, 2.09, 30.03], [5.32, 1.1, 29.85]], "largest_force_eV_per_A": 0.052}, "notes_on_the_results": {"warnings": ["Alone, the slab of InF₃ has states deep in its gap, as a face that isn't fully reconstructed does. Its bare levels, the dipole and the work may therefore be far from a real surface's, and so may the line-up where the crystals hardly bond.", "The Fermi level has reached r²SCAN's own conduction band, whose carriers hold it back, so the barriers are less sure. The edges are read just behind the relaxed atoms.", "The joined cell has rearranged, moving an atom of F in InF₃ by 2.0 Å, and another search could end elsewhere.", "Alone, the slab of InF₃ has rearranged, moving an atom of F by 2.1 Å. Its bare levels are that slab's, and the work is measured against it.", "The calculated cell of InF₃ differs in shape from its measured one by over 5%, so the fit and the strains may not be the real crystal's."]}, "run_times": ["structure search with the learned potential PET-MAD and D3 (203 atoms): 594 s on 16 vCPUs (AMD EPYC).", "r²SCAN+rVV10 potentials and edges of a bulk crystal in our DFT code (8 atoms): 10 s on 16 vCPUs (AMD EPYC).", "HSE06 band edges of a bulk crystal in our DFT code (8 atoms): 8 s on 16 vCPUs (Intel Xeon).", "r²SCAN+rVV10 relaxation of a slab in our DFT code, 3 runs (75 to 203 atoms): 329 to 864 s each on 16 vCPUs (Intel Xeon).", "r²SCAN+rVV10 single point of a slab in our DFT code, 3 runs (75 to 203 atoms): 177 to 1,030 s each on 16 vCPUs (Intel Xeon)."]}